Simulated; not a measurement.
{"formula": "Ce2Co7B3", "space_group": "P6/mmm", "property": "Bader charges", "method": {"name": "r²SCAN, with Bader's analysis of the density", "program": "our DFT code", "known_error": "In our tests on over 100 crystals, our DFT code's and VASP's mean charges of an element differed by 0.01 e in the median, and by about 0.3 e at most, in perchlorates, where our DFT code's match a calculation with all the electrons."}, "notes": ["Sites are numbered by element in the order of the structure's list, and are given only where an element's atoms differ by 0.05 e or more.", "A Bader charge is not an oxidation state: in a salt it's usually smaller, and in an alloy it also counts how the atoms share the space.", "Our own script averages the atoms' charges, and gives any maximum of the density on a bond between two like atoms of a non-metal or metalloid to those atoms.", "Electrons between the atoms, as in an electride, count as an atom's unless the density has a maximum there.", "The remaining notes are on the crystal's structure and ground state.", "r²SCAN leaves the 4f electron of trivalent Ce at the Fermi level, which can make an insulator a metal. A partly filled 4f shell has several states in r²SCAN, and a calculation can end in one that is up to 0.1 eV per atom above the lowest. r²SCAN puts the magnetic metals Cr, Fe and Co too low in energy beside many of their compounds, so one that has been made can seem unstable, most of all where that element is among its competing phases.", "r²SCAN can give a metal moments that are too large, or that the real one lacks, and can choose the wrong order."], "structure": {"cell": {"a": 5.088, "c": 12.478}, "sites": [["Ce", "1a", 0, 0, 0], ["Ce", "1b", 0, 0, 0.5], ["Ce", "2e", 0, 0, 0.2607], ["Co", "2c", "1/3", "2/3", 0], ["Co", "6i", 0.5, 0, 0.1564], ["Co", "6i", 0.5, 0, 0.3851], ["B", "2d", "1/3", "2/3", 0.5], ["B", "4h", "1/3", "2/3", 0.2696]], "relaxed_in": "r²SCAN", "starting_structure": "a measured one from the Crystallography Open Database"}, "values": {"mean_charges_e": {"Ce": 1.32, "Co": -0.18, "B": -0.47}, "charges_of_unlike_sites_e": {"Co1": -0.19, "Co2": -0.22, "Co3": -0.13}, "mean_basin_volumes_Å3": {"Ce": 17.3, "Co": 11.6, "B": 8.1}}, "ground_state": {"method": "r²SCAN", "program": "our DFT code", "energy_above_hull_meV_per_atom": 12, "magnetic_order": "ferrimagnetic"}, "run_times": {"this_property": ["Our DFT code, r²SCAN single point with Bader charges (24 atoms, 400 k-points, spin-polarised): 88 s on 16 vCPUs (AMD EPYC)."]}}